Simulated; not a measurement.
{"formula": "MgCrO4", "space_group": "Cmcm", "property": "large polarons", "method": {"name": "r²SCAN, by Fröhlich's model and Feynman's solution of it, from the band masses, the Born charges and the vibrations at Γ", "program": "dft", "known_error": "In our tests on six simple semiconductors and halides, the electrons' coupling lay within 20% of the value that follows from measurements in five (listed by Devreese, arXiv:cond-mat/0004497) and was half of it in CuCl (whose measured phonon we took from memory), and holes, edges of d or f bands and compounds of Pb, Bi or Po weren't tested."}, "notes": ["Masses are in electron masses, at the polar phonons' energy from each band edge, and α is the Fröhlich coupling. The model leaves out short-range forces, which can trap a carrier whatever its α.", "Here k is in the reciprocal vectors of the cell that is given.", "The remaining notes are on the crystal's structure and ground state.", "In a chromate or an alkali metal's vanadate, the gap in r²SCAN can be too wide, as four were by 15 to 23% in our tests."], "caution": "Some of these results are doubtful; see the notes after them.", "structure": {"cell": {"a": 5.484, "b": 8.315, "c": 6.344}, "sites": [["Mg", "4a", 0, 0, 0], ["Cr", "4c", 0, 0.3587, 0.25], ["O", "8f", 0, 0.2467, 0.0438], ["O", "8g", 0.2478, 0.973, 0.25]], "relaxed_in": "r²SCAN", "starting_structure": "a calculated one from the Materials Project"}, "values": {"electron_frohlich_coupling": 3.9, "electron_polaron_binding_meV": 284, "electron_polaron_mass_m_e": 8.4, "hole_frohlich_coupling": 3.38, "hole_polaron_binding_meV": 242, "hole_polaron_mass_m_e": 5.4, "mean_longitudinal_polar_phonon_meV": 69}, "ground_state": {"method": "r²SCAN", "program": "dft", "energy_above_hull_meV_per_atom": 0, "magnetic_order": "none"}, "notes_on_the_results": {"notes": ["ε∞ is 3.49 and ε₀ is 7.39, and 1/ε∞ − 1/ε₀, as a mean over directions, is 0.149. The longitudinal polar modes that screen most lie between 45 and 130 meV.", "Electrons, at the zone-boundary point k = (0, 1, 0): the conductivity mass is 3.0, and α uses ⟨√m⟩² = 3.2. Summed over the polar modes, α is 3.90, and with a mean phonon of 69 meV the length √(ħ/2mω) is 4.2 Å. The polaron is bound by 284 meV, and its mass is 8.4. By direction and band, the masses run from about 2.1 to 6.7 or more, so one mass stands for them only roughly. So heavy a carrier, with so short a length, may really be a small polaron, which this model doesn't describe. Another valley, 0.09 eV further from the gap, is left out.", "Holes, at Γ: the conductivity mass is 2.1, and α uses ⟨√m⟩² = 2.5. Summed over the polar modes, α is 3.38, and with a mean phonon of 68 meV the length √(ħ/2mω) is 4.7 Å. The polaron is bound by 242 meV, and its mass is 5.4. With the band's anisotropy, the coupling is taken to add to the polaron's mass as α = 3.99 would in a round band. By direction and band, the masses run from about 1.2 to 7.2 or more, so one mass stands for them only roughly. So heavy a carrier, with so short a length, may really be a small polaron, which this model doesn't describe."]}, "run_times": {"this_property": ["r²SCAN DFPT Γ-point phonons, permittivity and Born charges with their ground state (12 atoms, 128 k-points): 3.4 min on 16 vCPUs (AMD EPYC).", "r²SCAN single point with band energies, 4 runs (12 atoms, 60 k-points): from 3 s (bands at 4 k-points) to 6 s (bands at 56 k-points) on 4 vCPUs (AMD EPYC), summing to 19 s.", "Together these used 56 vCPU-minutes."]}}